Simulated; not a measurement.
{"formula": "PdCrS2", "space_group": "P6_3/mmc", "property": "band gap", "method": {"name": "HSE06, without phonons or spin–orbit coupling", "program": "dft", "known_error": "In our tests HSE06 left no gap in two magnets that are measured to have one of about 1 eV or more."}, "notes": ["The calculation keeps the crystal's symmetry, so it could miss a gap that needs orbitals or charges to order, or atoms to pair.", "The remaining notes are on the crystal's structure and ground state.", "Without a U, r²SCAN can turn an insulating sulfide or selenide with moments into a metal, as r²SCAN did GaV₄S₈ in our tests, though most such metals had no gap in HSE06 either.", "r²SCAN can give a metal moments that are too large, or that the real one lacks, and can choose the wrong order."], "caution": "The crystal's structure or ground state is in some doubt; see the notes after the results.", "structure": {"cell": {"a": 3.189, "c": 14.827}, "sites": [["Pd", "2a", 0, 0, 0], ["Cr", "2c", "1/3", "2/3", 0.25], ["S", "4e", 0, 0, 0.1536]], "relaxed_in": "r²SCAN", "starting_structure": "a calculated one from the Alexandria database"}, "values": {"band_gap_eV": 0.0}, "ground_state": {"method": "r²SCAN", "program": "dft", "energy_above_hull_meV_per_atom": 216, "band_gap_eV": 0.0, "magnetic_order": "antiferromagnetic"}, "notes_on_the_results": {"notes": ["The remaining notes are on the crystal's structure and ground state.", "In its magnetic order, a distortion strains the crystal by up to 0.9% and shifts atoms by up to 0.03 Å, which is averaged out in the structure that is given."]}, "run_times": {"this_property": ["HSE06 single point with band energies, 2 runs (16 atoms, 70 k-points, bands at 8 k-points, spin-polarised): 2.2 to 2.7 min each on 16 vCPUs (AMD EPYC).", "PBEsol+U single point, 4 runs (16 atoms, 15 k-points, spin-polarised): 11 to 12 s each on 4 vCPUs (AMD EPYC), summing to 47 s.", "PBEsol+U search for the lowest filling of the orbitals (16 atoms, 15 k-points, spin-polarised, light settings): 76 s on 4 vCPUs (AMD EPYC).", "Together these used 86 vCPU-minutes."]}}